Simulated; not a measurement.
{"formula": "FeB", "space_group": "Pnma", "property": "an error bar on a formation energy", "method": {"name": "BEEF-vdW's ensemble, starting from the crystal as relaxed in r²SCAN", "program": "VASP 6.6.1", "settings": {"compare": "elements"}, "run_in": "BEEF-vdW", "as_run": ["Energies in BEEF-vdW, by VASP. Each spread is one standard deviation over its ensemble of functionals, with the structures and densities held.", "The crystal was relaxed again in BEEF-vdW, from its ground state's magnetic order, and its volume fell by 0.3%."], "by_quantity": ["formation energy: BEEF-vdW, with its ensemble's spread"], "in_general": "The crystal, its elements and competing phases are relaxed in BEEF-vdW, which has an ensemble of variants (Wellendorff et al., 2012). All variants are GGAs with the same dispersion, so their spread misses shared errors. Of our 124 nonmagnetic compounds, 65% had a measured enthalpy within one spread. BEEF-vdW's formation enthalpies averaged 0.18 eV per atom too shallow for insulators, 0.12 for carbides, nitrides and borides, and about right for intermetallics. VASP gives the energies, their parts, forces and stresses, and ASE makes the ensemble's members from the parts. Our own scripts step the structures to their minima, take differences between phases, and work out the members' spread and shares."}, "notes": ["Energies in BEEF-vdW, by VASP. Each spread is one standard deviation over its ensemble of functionals, with the structures and densities held.", "It wasn't set against any competing phase.", "All the ensemble's functionals are GGAs, so its spread leaves out what a U or exact exchange would do to d or f electrons with moments. Our 124 test compounds had no moments."], "structure": {"cell": {"a": 5.488, "b": 2.926, "c": 4.05}, "sites": [["Fe", "4c", 0.1806, 0.25, 0.1207], ["B", "4c", 0.0357, 0.25, 0.6156]], "relaxed_in": "r²SCAN", "starting_structure": "a measured one from the Crystallography Open Database"}, "values": {"formation_energy_in_BEEF-vdW_in_eV_per_atom": -0.316, "spread_of_the_formation_energy_over_BEEF-vdW's_ensemble_in_eV_per_atom": 0.106}, "notes_on_the_results": {"notes": ["The crystal was relaxed again in BEEF-vdW, from its ground state's magnetic order, and its volume fell by 0.3%.", "Formation energy: −0.316 eV per atom, with a spread of 0.106, from ferromagnetic bcc Fe (space group Im-3m) and α-rhombohedral B (space group R-3m)."], "on_the_method": {"uncertainty_of_the_calculation": {"formation energy": "0.11 eV per atom"}}}, "run_times": {"this_calculation": ["VASP, BEEF-vdW single point, 2 runs (16 atoms, spin-polarised): 1.9 min (40 k-points, light settings) and 6.2 min (336 k-points) on 32 vCPUs (AMD EPYC).", "The learned potential PET-OMat, finite-difference Hessian to precondition DFT's relaxation (16 atoms): 8 s on 4 vCPUs (AMD EPYC).", "VASP, BEEF-vdW relaxation (16 atoms, 140 k-points, spin-polarised, 4 steps): 13 min on 32 vCPUs (AMD EPYC).", "VASP, BEEF-vdW single point with its error ensemble (16 atoms, 336 k-points, spin-polarised): 3.6 min on 32 vCPUs (Intel Xeon).", "VASP, BEEF-vdW single point with its error ensemble, 2 runs: 33 s (1 atom, 21×21×21 k-mesh, spin-polarised) and 36 s (12 atoms, 6×6×6 k-mesh) on 16 vCPUs (AMD EPYC).", "Together these used 14 vCPU-hours."]}}